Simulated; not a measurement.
{"series": "Loss of Br from HfBr3Z as a radical, in the gas", "what_changes": "the ligand Z, which stays", "about": "These values are gathered from the members' own records, and the series may have further members that aren't given here. A pair of members is compared in the methods that have both. The methods disagree on it if two put it in opposite orders, each by more than any stated margin, and it's otherwise too close to tell if one is within that margin. Signs are counted likewise. A percentage is null where the mean size is within the margin. Agreement between methods doesn't show that they're right.", "quantities": [{"quantity": "the reaction's enthalpy at 298 K, in kJ/mol", "methods_and_checks": ["Single points, in Gaussian bases, on PBE0-D3(BJ) structures, with shared vibrational and spin–orbit terms. CCSD(T) is in a triple-zeta basis, with MP2's correction to quadruple zeta. A member may never have been made. The check that follows covers only the members that are marked as within it. On 30 measured transition metals' bond enthalpies (nearly all to F, Cl or methyl, and none of them to Zr or Hf), ωB97M-V is off by a mean of 18 kJ/mol (4.8%), and passes the marks that were set beforehand."], "members": [{"member": "HfCpBr3 (Z = Cp)", "ωB97M-V": 408.8, "PBE0-D3(BJ)": 414.7, "r²SCAN-D4": 416.8, "ωB97M(2)": 422.7, "CCSD(T)": 421.5}, {"member": "Hf(MeCp)Br3 (Z = MeCp, methylcyclopentadienyl)", "ωB97M-V": 410.3, "PBE0-D3(BJ)": 415.9, "r²SCAN-D4": 417.5, "ωB97M(2)": 424.0, "CCSD(T)": 422.8}, {"member": "HfBr4 (Z = Br)", "ωB97M-V": 422.4, "PBE0-D3(BJ)": 430.9, "r²SCAN-D4": 435.8, "ωB97M(2)": 437.1, "CCSD(T)": 436.4}], "agreement": {"margin": 4.0, "all methods": {"on_each_member's_sign": {"agree": 3, "disagree": 0}, "on_each_pair's_order": {"agree": 2, "disagree": 0, "too_close_to_tell": 1}}, "PBE0-D3(BJ) against ωB97M-V": {"on_each_member's_sign": {"agree": 3, "disagree": 0}, "on_each_pair's_order": {"agree": 2, "disagree": 0, "too_close_to_tell": 1}, "mean_difference": 6.67, "mean_absolute_difference_as_percent_of_the_mean_size": 1.6, "mean_absolute_difference_in_changes_between_members_as_percent_of_their_mean_size": 21.3}, "r²SCAN-D4 against ωB97M-V": {"on_each_member's_sign": {"agree": 3, "disagree": 0}, "on_each_pair's_order": {"agree": 2, "disagree": 0, "too_close_to_tell": 1}, "mean_difference": 9.53, "mean_absolute_difference_as_percent_of_the_mean_size": 2.3, "mean_absolute_difference_in_changes_between_members_as_percent_of_their_mean_size": 45.6}, "ωB97M(2) against ωB97M-V": {"on_each_member's_sign": {"agree": 3, "disagree": 0}, "on_each_pair's_order": {"agree": 2, "disagree": 0, "too_close_to_tell": 1}, "mean_difference": 14.1, "mean_absolute_difference_as_percent_of_the_mean_size": 3.4, "mean_absolute_difference_in_changes_between_members_as_percent_of_their_mean_size": 7.4}, "CCSD(T) against ωB97M-V": {"on_each_member's_sign": {"agree": 3, "disagree": 0}, "on_each_pair's_order": {"agree": 2, "disagree": 0, "too_close_to_tell": 1}, "mean_difference": 13.1, "mean_absolute_difference_as_percent_of_the_mean_size": 3.2, "mean_absolute_difference_in_changes_between_members_as_percent_of_their_mean_size": 11.0}}}, {"quantity": "the length of the bond that breaks, in Å", "methods_and_checks": ["Relaxed in PBE0-D3(BJ), in the DFT code. On 33 measured gas-phase bond lengths, PBE0-D3(BJ) is off by a mean of 0.009 Å (0.5%), and passes the marks that were set beforehand."], "members": [{"member": "HfCpBr3 (Z = Cp)", "PBE0-D3(BJ)": 2.489}, {"member": "Hf(MeCp)Br3 (Z = MeCp, methylcyclopentadienyl)", "PBE0-D3(BJ)": 2.494}, {"member": "HfBr4 (Z = Br)", "PBE0-D3(BJ)": 2.449}]}]}